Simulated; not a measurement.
{"formula": "YCuTeS", "space_group": "P2_1/c", "property": "relaxed structure and formation energy", "method": {"name": "r²SCAN", "program": "dft", "known_error": "On compounds other than oxides and halides in our tests, it missed measured formation enthalpies by 0.06 eV per atom and volumes by 1.6% on average. Its competing phases and elements may have used any of our builds. Put on one zero, their energies agreed within 0.13 meV per atom in nine of ten, but about one magnetic run in fifty ended in another state."}, "notes": ["A learned potential took the relaxation's first steps, and DFT finished it. No distortion of lower symmetry was looked for, except any that an order of spins or orbitals brings, so the crystal may be unstable against one.", "The values with spin–orbit coupling rest on a further run, with no atom moved. All the others leave it out.", "The hull is built from a list of measured and predicted phases of these elements, in the same method. Most of those were relaxed by a learned potential and then loosely by DFT, which in a few left the potential's cell as it was.", "In our tests the cohesive energies of 22 transition metals missed by 0.4 eV per atom on average, and a compound carries its elements' errors in proportion.", "The formation energy is relative to hcp Y (ferromagnetic in r²SCAN, unlike the real metal; the moments lower that metal by about 40 meV per Y atom), fcc Cu, trigonal Te and orthorhombic S₈.", "Our list of phases has no other structure of this formula, so none was compared.", "r²SCAN puts Cu's and Ag's filled d levels too high, so such a compound's gap is typically 0.6 to 1.1 eV too narrow, and can close.", "With spin–orbit coupling a gap in r²SCAN is usually too narrow, so it needn't be nearer the real one than the gap without."], "values": {"formation_energy_eV_per_atom": -1.35, "energy_above_hull_meV_per_atom": 35, "cohesive_energy_eV_per_atom": 4.66, "band_gap_eV": 0.7, "gap_is_direct": false, "least_direct_gap_eV": 0.71, "density_g_per_cm3": 5.96, "volume_Å3_per_atom": 21.75, "magnetic_order": "none", "formation_energy_with_spin_orbit_eV_per_atom": -1.345, "band_gap_with_spin_orbit_eV": 0.6, "least_direct_gap_with_spin_orbit_eV": 0.61, "dimensions_of_bonding": 3, "is_polar": false, "nearest_neighbours_Å": {"Cu–S": 2.28, "Cu–Te": 2.59, "Y–S": 2.78}, "neighbours": {"Y": "4 S at 2.78 to 2.88 Å, 4 Te at 3.14 to 3.70 Å and 3 Cu (1 at 3.25, 1 at 3.48 and 1 at 3.54 Å)", "Cu": "1 S at 2.28 Å, 1 Cu at 2.54 Å, 3 Te (1 at 2.59, 1 at 2.60 and 1 at 2.66 Å) and 1 Y at 3.25 Å [CuSTe₃ tetrahedron, angles 100 to 122°]", "Te": "3 Cu (1 at 2.59, 1 at 2.60 and 1 at 2.66 Å) and 4 Y at 3.14 to 3.70 Å", "S": "1 Cu at 2.28 Å and 4 Y at 2.78 to 2.88 Å"}, "shortest_distances_of_other_pairs_Å": {"Y–Y": 3.93}, "lowest_mixture_of_other_formulas": [{"formula": "Y2TeS2", "space_group": "Immm", "share_of_atoms": 0.625, "formation_energy_eV_per_atom": -2.172, "structure_is_from": "the Materials Project"}, {"formula": "Cu7Te4", "space_group": "P-3m1", "share_of_atoms": 0.344, "formation_energy_eV_per_atom": -0.081, "structure_is_from": "OQMD"}, {"formula": "Cu", "share_of_atoms": 0.031}], "energy_above_that_mixture_meV_per_atom": 35}, "structure": {"cell": {"a": 6.309, "b": 7.42, "c": 7.441, "beta": 92.73}, "sites": [["Y", "4e", 0.1377, 0.0227, 0.2699], ["Cu", "4e", 0.4229, 0.6543, 0.4637], ["Te", "4e", 0.3791, 0.1115, 0.7242], ["S", "4e", 0.0774, 0.7322, 0.4993]], "relaxed_in": "r²SCAN", "before_relaxation": {"source": "a guess, made by putting other elements into another crystal's structure, and relaxing or resizing it with learned potentials", "space_group": "P2_1/c", "cell": {"a": 6.337, "b": 7.414, "c": 7.404, "beta": 93.1}, "sites": [["Y", "4e", 0.1413, 0.0239, 0.2715], ["Cu", "4e", 0.4164, 0.653, 0.4622], ["Te", "4e", 0.3829, 0.1123, 0.7232], ["S", "4e", 0.0732, 0.7328, 0.5001]]}}, "notes_on_the_results": {"notes": ["Through its 4 Te and 4 S, Y shares faces with 3 Y, edges with 4 Y and 5 Cu, and corners with 6 Y and 6 Cu. Through its 3 Te and 1 S, Cu shares edges with 5 Y and 1 Cu, and corners with 6 Y and 4 Cu (Cu–Te–Cu 100 to 145°).", "The relaxed crystal is itself among the listed phases, one built by analogy with a form of LaCuTeS.", "No moments survive from a start with parallel spins.", "The band gap is indirect, from Γ to a point near k = (0.13, 0, −0.05). At their nearest, the two edges' k-points lie 0.13 Å⁻¹ apart. The least direct gap lies at Γ. Here k is in the reciprocal axes of the conventional cell."]}, "run_times": {"relaxation_and_ground_state": ["The learned potential PET-MAD, first guess at the structure, which DFT may not use (16 atoms): 14 s on 4 vCPUs (AMD EPYC).", "r²SCAN single point, 2 runs (16 atoms, 36 k-points): 12 s and 25 s (spin-polarised) on 4 vCPUs (AMD EPYC).", "r²SCAN single point, 2 runs (16 atoms): 9 s (108 k-points) and 11 s (128 k-points) on 16 vCPUs (AMD EPYC).", "r²SCAN relaxation (16 atoms, 54 k-points, 6 steps): 16 s on 16 vCPUs (AMD EPYC).", "r²SCAN single point with band energies (16 atoms, 72 k-points, bands at 126 k-points): 20 s on 16 vCPUs (AMD EPYC).", "r²SCAN single point with band energies, 3 runs (16 atoms, 72 k-points): from 20 s to 21 s (both of those: bands at 10 k-points) on 4 vCPUs (AMD EPYC), summing to 62 s.", "r²SCAN+SOC single point with band energies, 2 runs (16 atoms, 36 k-points): 22 s (bands at 15 k-points) and 25 s (with a search for the band edges over many further k-points) on 16 vCPUs (AMD EPYC).", "Together these used 35 vCPU-minutes."]}}